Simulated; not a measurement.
{"material": "amorphous Al₀.₇Ga₀.₃O₁.₅ on GaN", "family": "amorphous insulators on GaN and silicon carbide", "design": {"channel": "GaN", "host": "Al", "guest": "Ga", "share": 0.3, "nitrogen": 0}, "what": "one periodic stack of amorphous Al₀.₇Ga₀.₃O₁.₅ and GaN(0001), with two interfaces", "formula": "Al35Ga135H18N120O84", "method": "Quenched from the melt with the learned potential PET-MAD, and partly relaxed in r²SCAN with the channel's inner planes held. The barriers use this stack's line-up, HSE06 edges for the channel, and dielectric-dependent PBE0 edges for the vibrating glass. The channel is two mirrored halves, whose backs are capped with hydrogen and face each other across a gap.", "check_against_measurements": {"summary": "Barriers for holes were compared with 18 photoemission values from three groups, mostly of simple oxides on GaN. A change of insulator within one group's values was 0.63 eV off, against 1.03 eV for predicting no change, but among the metal oxides alone it was hardly better than predicting no change. Barriers for electrons failed the same check (1.6 eV off, no better than no change), and oxynitrides, the interface's own dipole and the other properties are unchecked.", "properties": {"barrier for holes": {"bar": "missed, with an error in a change of 0.63 eV, where 0.5 was allowed and predicting no change gives 1.03", "least_change_taken_as_resolved": "0.65 eV"}}, "failed": {"barrier for electrons": "an error in a change of 1.63 eV, against a bar of 0.50 and 1.60 for predicting no change"}}, "known_limit": "Against 12 measured cases on GaN and SiC, ten of this method's conduction edges were within about 0.8 eV, as often high as low. MgO's was about 3 eV too low, and that of an oxide of Al and Ti 1.5 eV too high. So a change in the barrier for electrons between insulators was no better than predicting none.", "caveats": ["By our own rule, a cell is partly crystallised if its cations' strongest Bragg peak is over half a perfect crystal's. Glassy ones have 0.15 to 0.4 of it, and some lie between.", "The hybrid's gaps of these glasses can miss those of real films by about 2 eV either way. Silica's is 9.9 eV against a measured 8.9 (Afanas'ev and Stesmans, 2000), and MgO's barriers on GaN are 2.3 eV for holes and 0.1 for electrons, against a measured 1.2 and 2.8 (Supardan and colleagues, 2019)."], "against_photoemission": "This very pair wasn't compared. In the check's Al₂O₃ on GaN, the insulator's conduction edge over the channel's valence edge is 0.13 eV above the median of 3 series of measurements (whose values span 0.8 eV), and the barrier for holes is within 0.1 eV of the median of 2 series of measurements (whose values span 0.8 eV). This design may miss by another amount.", "quench_ps": 13.8, "partly_crystallised": false, "strongest_bragg_peak_of_the_cations": 0.332, "barriers_ev": {"electrons": 2.189, "holes": 0.864}, "r2scan_gap_at_one_k_point_ev": 1.595, "largest_force_left_ev_angstrom": 0.061, "structure_from_learned_potential": {"lattice_angstrom": [[9.567, 5.524, 0.0], [-9.567, 5.524, 0.0], [0.0, 0.0, 45.832]], "sites_fractional": [["Ga", 0.9989, 0.4885, 0.6128], ["Ga", 0.1617, 0.8253, 0.6122], ["Ga", 0.0071, 0.9984, 0.6131], ["Ga", 0.1664, 0.3276, 0.6118], ["Ga", 0.3319, 0.6632, 0.6091], ["Ga", 0.3323, 0.1651, 0.6133], ["Ga", 0.5021, 0.4966, 0.6123], ["Ga", 0.6656, 0.829, 0.6105], ["Ga", 0.5002, 0.9965, 0.61], ["Ga", 0.6621, 0.3296, 0.6133], ["Ga", 0.8373, 0.6687, 0.6127], ["Ga", 0.8351, 0.1647, 0.6115], ["N", 0.1624, 0.6597, 0.5976], ["N", 0.3306, 0.995, 0.5997], ["N", 0.1685, 0.1633, 0.5973], ["N", 0.3355, 0.4968, 0.5988], ["N", 0.5003, 0.8304, 0.5967], ["N", 0.4994, 0.3304, 0.598], ["N", 0.6679, 0.6632, 0.5981], ["N", 0.8356, 0.9965, 0.5998], ["N", 0.6674, 0.1658, 0.5982], ["N", 0.8329, 0.4967, 0.6008], ["N", 0.0005, 0.8302, 0.5974], ["N", 0.9995, 0.3274, 0.597], ["Ga", 0.1653, 0.6658, 0.5553], ["Ga", 0.3322, 0.9996, 0.556], ["Ga", 0.1669, 0.166, 0.5555], ["Ga", 0.3336, 0.4988, 0.5555], ["Ga", 0.5003, 0.8331, 0.5545], ["Ga", 0.4998, 0.3327, 0.5556], ["Ga", 0.6669, 0.6657, 0.5555], ["Ga", 0.8346, 1.0, 0.556], ["Ga", 0.6674, 0.1674, 0.5555], ["Ga", 0.8334, 0.4996, 0.5565], ["Ga", 0.0, 0.8331, 0.5554], ["Ga", 0.0003, 0.333, 0.5551], ["N", 0.0, 0.5, 0.5415], ["N", 0.1667, 0.8333, 0.5415], ["N", 0.0, 0.0, 0.5415], ["N", 0.1667, 0.3333, 0.5415], ["N", 0.3333, 0.6667, 0.5415], ["N", 0.3333, 0.1667, 0.5415], ["N", 0.5, 0.5, 0.5415], ["N", 0.6667, 0.8333, 0.5415], ["N", 0.5, 0.0, 0.5415], ["N", 0.6667, 0.3333, 0.5415], ["N", 0.8333, 0.6667, 0.5415], ["N", 0.8333, 0.1667, 0.5415], ["Ga", 0.0, 0.5, 0.4988], ["Ga", 0.1667, 0.8333, 0.4988], ["Ga", 0.0, 0.0, 0.4988], ["Ga", 0.1667, 0.3333, 0.4988], ["Ga", 0.3333, 0.6667, 0.4988], ["Ga", 0.3333, 0.1667, 0.4988], ["Ga", 0.5, 0.5, 0.4988], ["Ga", 0.6667, 0.8333, 0.4988], ["Ga", 0.5, 0.0, 0.4988], ["Ga", 0.6667, 0.3333, 0.4988], ["Ga", 0.8333, 0.6667, 0.4988], ["Ga", 0.8333, 0.1667, 0.4988], ["N", 0.1667, 0.6667, 0.4849], ["N", 0.3333, 1.0, 0.4849], ["N", 0.1667, 0.1667, 0.4849], ["N", 0.3333, 0.5, 0.4849], ["N", 0.5, 0.8333, 0.4849], ["N", 0.5, 0.3333, 0.4849], ["N", 0.6667, 0.6667, 0.4849], ["N", 0.8333, 1.0, 0.4849], ["N", 0.6667, 0.1667, 0.4849], ["N", 0.8333, 0.5, 0.4849], ["N", 0.0, 0.8333, 0.4849], ["N", 1.0, 0.3333, 0.4849], ["Ga", 0.1667, 0.6667, 0.4422], ["Ga", 0.3333, 1.0, 0.4422], ["Ga", 0.1667, 0.1667, 0.4422], ["Ga", 0.3333, 0.5, 0.4422], ["Ga", 0.5, 0.8333, 0.4422], ["Ga", 0.5, 0.3333, 0.4422], ["Ga", 0.6667, 0.6667, 0.4422], ["Ga", 0.8333, 1.0, 0.4422], ["Ga", 0.6667, 0.1667, 0.4422], ["Ga", 0.8333, 0.5, 0.4422], ["Ga", 0.0, 0.8333, 0.4422], ["Ga", 1.0, 0.3333, 0.4422], ["N", 0.0, 0.5, 0.4282], ["N", 0.1667, 0.8333, 0.4282], ["N", 0.0, 0.0, 0.4282], ["N", 0.1667, 0.3333, 0.4282], ["N", 0.3333, 0.6667, 0.4282], ["N", 0.3333, 0.1667, 0.4282], ["N", 0.5, 0.5, 0.4282], ["N", 0.6667, 0.8333, 0.4282], ["N", 0.5, 0.0, 0.4282], ["N", 0.6667, 0.3333, 0.4282], ["N", 0.8333, 0.6667, 0.4282], ["N", 0.8333, 0.1667, 0.4282], ["Ga", 0.0, 0.5, 0.3855], ["Ga", 0.1667, 0.8333, 0.3855], ["Ga", 0.0, 0.0, 0.3855], ["Ga", 0.1667, 0.3333, 0.3855], ["Ga", 0.3333, 0.6667, 0.3855], ["Ga", 0.3333, 0.1667, 0.3855], ["Ga", 0.5, 0.5, 0.3855], ["Ga", 0.6667, 0.8333, 0.3855], ["Ga", 0.5, 0.0, 0.3855], ["Ga", 0.6667, 0.3333, 0.3855], ["Ga", 0.8333, 0.6667, 0.3855], ["Ga", 0.8333, 0.1667, 0.3855], ["N", 0.1667, 0.6667, 0.3715], ["N", 0.3333, 1.0, 0.3715], ["N", 0.1667, 0.1667, 0.3715], ["N", 0.3333, 0.5, 0.3715], ["N", 0.5, 0.8333, 0.3715], ["N", 0.5, 0.3333, 0.3715], ["N", 0.6667, 0.6667, 0.3715], ["N", 0.8333, 1.0, 0.3715], ["N", 0.6667, 0.1667, 0.3715], ["N", 0.8333, 0.5, 0.3715], ["N", 0.0, 0.8333, 0.3715], ["N", 1.0, 0.3333, 0.3715], ["H", 0.3333, 1.0, 0.3493], ["H", 0.1667, 0.1667, 0.3493], ["H", 0.3333, 0.5, 0.3493], ["H", 0.5, 0.8333, 0.3493], ["H", 0.6667, 0.6667, 0.3493], ["H", 0.6667, 0.1667, 0.3493], ["H", 0.8333, 0.5, 0.3493], ["H", 0.0, 0.8333, 0.3493], ["H", 1.0, 0.3333, 0.3493], ["Ga", 0.0087, 0.5042, 0.9991], ["Ga", 0.1707, 0.8316, 0.0017], ["Ga", 0.0017, 0.9985, 0.0012], ["Ga", 0.1675, 0.329, 0.9998], ["Ga", 0.3399, 0.6635, 0.9996], ["Ga", 0.33, 0.1567, 0.9983], ["Ga", 0.5033, 0.4971, 0.0009], ["Ga", 0.6663, 0.8288, 0.0022], ["Ga", 0.4973, 0.0012, 0.9981], ["Ga", 0.6735, 0.3369, 0.0014], ["Ga", 0.835, 0.6649, 0.0004], ["Ga", 0.8339, 0.1654, 0.0023], ["N", 0.1733, 0.666, 0.0141], ["N", 0.334, 0.9977, 0.0149], ["N", 0.1678, 0.1643, 0.014], ["N", 0.3338, 0.4941, 0.0139], ["N", 0.5014, 0.8362, 0.0133], ["N", 0.4976, 0.3258, 0.013], ["N", 0.6702, 0.6651, 0.0155], ["N", 0.8348, 0.9979, 0.0144], ["N", 0.666, 0.1643, 0.0136], ["N", 0.8423, 0.5026, 0.0144], ["N", 0.0022, 0.8329, 0.014], ["N", 0.0024, 0.334, 0.0136], ["Ga", 0.1675, 0.6662, 0.0566], ["Ga", 0.3339, 0.0003, 0.0569], ["Ga", 0.1675, 0.1667, 0.0566], ["Ga", 0.3334, 0.4993, 0.0565], ["Ga", 0.4996, 0.8343, 0.0563], ["Ga", 0.4989, 0.3317, 0.0561], ["Ga", 0.6674, 0.6664, 0.0574], ["Ga", 0.8337, 0.9995, 0.0572], ["Ga", 0.6656, 0.1657, 0.0566], ["Ga", 0.8351, 0.5006, 0.0568], ["Ga", 0.0002, 0.8331, 0.0568], ["Ga", 0.001, 0.3343, 0.0566], ["N", 0.0, 0.5, 0.0706], ["N", 0.1667, 0.8333, 0.0706], ["N", 0.0, 0.0, 0.0706], ["N", 0.1667, 0.3333, 0.0706], ["N", 0.3333, 0.6667, 0.0706], ["N", 0.3333, 0.1667, 0.0706], ["N", 0.5, 0.5, 0.0706], ["N", 0.6667, 0.8333, 0.0706], ["N", 0.5, 0.0, 0.0706], ["N", 0.6667, 0.3333, 0.0706], ["N", 0.8333, 0.6667, 0.0706], ["N", 0.8333, 0.1667, 0.0706], ["Ga", 0.0, 0.5, 0.1133], ["Ga", 0.1667, 0.8333, 0.1133], ["Ga", 0.0, 0.0, 0.1133], ["Ga", 0.1667, 0.3333, 0.1133], ["Ga", 0.3333, 0.6667, 0.1133], ["Ga", 0.3333, 0.1667, 0.1133], ["Ga", 0.5, 0.5, 0.1133], ["Ga", 0.6667, 0.8333, 0.1133], ["Ga", 0.5, 0.0, 0.1133], ["Ga", 0.6667, 0.3333, 0.1133], ["Ga", 0.8333, 0.6667, 0.1133], ["Ga", 0.8333, 0.1667, 0.1133], ["N", 0.1667, 0.6667, 0.1273], ["N", 0.3333, 1.0, 0.1273], ["N", 0.1667, 0.1667, 0.1273], ["N", 0.3333, 0.5, 0.1273], ["N", 0.5, 0.8333, 0.1273], ["N", 0.5, 0.3333, 0.1273], ["N", 0.6667, 0.6667, 0.1273], ["N", 0.8333, 1.0, 0.1273], ["N", 0.6667, 0.1667, 0.1273], ["N", 0.8333, 0.5, 0.1273], ["N", 0.0, 0.8333, 0.1273], ["N", 1.0, 0.3333, 0.1273], ["Ga", 0.1667, 0.6667, 0.17], ["Ga", 0.3333, 1.0, 0.17], ["Ga", 0.1667, 0.1667, 0.17], ["Ga", 0.3333, 0.5, 0.17], ["Ga", 0.5, 0.8333, 0.17], ["Ga", 0.5, 0.3333, 0.17], ["Ga", 0.6667, 0.6667, 0.17], ["Ga", 0.8333, 1.0, 0.17], ["Ga", 0.6667, 0.1667, 0.17], ["Ga", 0.8333, 0.5, 0.17], ["Ga", 0.0, 0.8333, 0.17], ["Ga", 1.0, 0.3333, 0.17], ["N", 0.0, 0.5, 0.184], ["N", 0.1667, 0.8333, 0.184], ["N", 0.0, 0.0, 0.184], ["N", 0.1667, 0.3333, 0.184], ["N", 0.3333, 0.6667, 0.184], ["N", 0.3333, 0.1667, 0.184], ["N", 0.5, 0.5, 0.184], ["N", 0.6667, 0.8333, 0.184], ["N", 0.5, 0.0, 0.184], ["N", 0.6667, 0.3333, 0.184], ["N", 0.8333, 0.6667, 0.184], ["N", 0.8333, 0.1667, 0.184], ["Ga", 0.0, 0.5, 0.2267], ["Ga", 0.1667, 0.8333, 0.2267], ["Ga", 0.0, 0.0, 0.2267], ["Ga", 0.1667, 0.3333, 0.2267], ["Ga", 0.3333, 0.6667, 0.2267], ["Ga", 0.3333, 0.1667, 0.2267], ["Ga", 0.5, 0.5, 0.2267], ["Ga", 0.6667, 0.8333, 0.2267], ["Ga", 0.5, 0.0, 0.2267], ["Ga", 0.6667, 0.3333, 0.2267], ["Ga", 0.8333, 0.6667, 0.2267], ["Ga", 0.8333, 0.1667, 0.2267], ["N", 0.1667, 0.6667, 0.2406], ["N", 0.3333, 1.0, 0.2406], ["N", 0.1667, 0.1667, 0.2406], ["N", 0.3333, 0.5, 0.2406], ["N", 0.5, 0.8333, 0.2406], ["N", 0.5, 0.3333, 0.2406], ["N", 0.6667, 0.6667, 0.2406], ["N", 0.8333, 1.0, 0.2406], ["N", 0.6667, 0.1667, 0.2406], ["N", 0.8333, 0.5, 0.2406], ["N", 0.0, 0.8333, 0.2406], ["N", 1.0, 0.3333, 0.2406], ["H", 0.3333, 1.0, 0.2629], ["H", 0.1667, 0.1667, 0.2629], ["H", 0.3333, 0.5, 0.2629], ["H", 0.5, 0.8333, 0.2629], ["H", 0.6667, 0.6667, 0.2629], ["H", 0.6667, 0.1667, 0.2629], ["H", 0.8333, 0.5, 0.2629], ["H", 0.0, 0.8333, 0.2629], ["H", 1.0, 0.3333, 0.2629], ["Ga", 0.663, 0.1552, 0.6664], ["O", 0.7688, 0.4771, 0.9061], ["Al", 0.548, 0.4315, 0.8386], ["O", 0.3635, 0.5529, 0.7277], ["Ga", 0.661, 0.8628, 0.8904], ["Al", 0.5608, 0.9682, 0.7252], ["O", 0.6431, 0.0351, 0.7589], ["O", 0.0339, 0.4739, 0.6524], ["O", 0.7187, 0.8297, 0.7671], ["O", 0.5388, 0.4987, 0.653], ["O", 0.506, 0.725, 0.9103], ["O", 0.1173, 0.9104, 0.9139], ["O", 0.1541, 0.9774, 0.6991], ["Ga", 0.8445, 0.7642, 0.7777], ["O", 0.4483, 0.3739, 0.7598], ["O", 0.9471, 0.741, 0.7068], ["Al", 0.5494, 0.0917, 0.8805], ["O", 0.4828, 0.546, 0.8241], ["O", 0.004, 0.9958, 0.8649], ["Al", 0.0143, 0.2719, 0.7944], ["O", 0.166, 0.8865, 0.8443], ["Al", 0.1604, 0.1496, 0.9415], ["O", 0.0408, 0.1675, 0.6946], ["Al", 0.9214, 0.1244, 0.7236], ["O", 0.9726, 0.6122, 0.8122], ["Al", 0.2223, 0.6436, 0.9385], ["O", 0.7498, 0.5871, 0.759], ["O", 0.6094, 0.1414, 0.7051], ["Ga", 0.0034, 0.8141, 0.9447], ["O", 0.2967, 0.8063, 0.9182], ["O", 0.9906, 0.9889, 0.9576], ["O", 0.6723, 0.1828, 0.9115], ["Ga", 0.6106, 0.4028, 0.7732], ["O", 0.9573, 0.4714, 0.866], ["O", 0.702, 0.2449, 0.8616], ["O", 0.2749, 0.1821, 0.8351], ["O", 0.1651, 0.361, 0.8604], ["O", 0.9525, 0.3229, 0.9071], ["O", 0.5476, 0.5321, 0.9628], ["O", 0.4678, 0.8181, 0.7015], ["O", 0.9377, 0.3034, 0.707], ["O", 0.6932, 0.695, 0.708], ["O", 0.3854, 0.8432, 0.7471], ["Al", 0.7723, 0.2137, 0.7724], ["Al", 0.2997, 0.9597, 0.9335], ["O", 0.6729, 0.8313, 0.9616], ["O", 0.6151, 0.4203, 0.705], ["Al", 0.0731, 0.5404, 0.791], ["O", 0.4743, 0.3693, 0.8717], ["O", 0.8345, 0.1858, 0.6525], ["Al", 0.5571, 0.6689, 0.9409], ["O", 0.2719, 0.1029, 0.9596], ["Ga", 0.0175, 0.483, 0.7218], ["Al", 0.071, 0.8848, 0.8757], ["Al", 0.4895, 0.3373, 0.6735], ["O", 0.2102, 0.5635, 0.9038], ["Al", 0.6617, 0.946, 0.7901], ["Ga", 0.5733, 0.2054, 0.9399], ["O", 0.4681, 0.0329, 0.9589], ["Al", 0.7816, 0.5925, 0.719], ["O", 0.5306, 0.9865, 0.6501], ["Al", 0.9056, 0.5795, 0.8473], ["O", 0.4862, 0.8211, 0.8006], ["O", 0.8503, 0.4753, 0.7164], ["O", 0.9934, 0.1442, 0.8186], ["O", 0.1283, 0.5583, 0.7531], ["Al", 0.3956, 0.4185, 0.7288], ["Al", 0.6876, 0.3165, 0.7185], ["Ga", 0.2924, 0.4879, 0.8334], ["Al", 0.8033, 0.3448, 0.892], ["O", 0.1227, 0.7729, 0.6523], ["O", 0.2945, 0.9683, 0.7951], ["Al", 0.6268, 0.2039, 0.8272], ["O", 0.9222, 0.1832, 0.7606], ["O", 0.2041, 0.7155, 0.7983], ["Al", 0.3096, 0.6764, 0.7281], ["Al", 0.7513, 0.8531, 0.7287], ["O", 0.6752, 0.6346, 0.9181], ["Al", 0.0476, 0.8917, 0.7298], ["O", 0.6789, 0.2934, 0.7564], ["O", 0.3462, 0.1937, 0.6528], ["O", 0.7062, 0.7555, 0.8659], ["O", 0.375, 0.6682, 0.8516], ["O", 0.3294, 0.6937, 0.6492], ["Ga", 0.855, 0.8899, 0.8402], ["Al", 0.0243, 0.8385, 0.6725], ["Ga", 0.1844, 0.1473, 0.6783], ["O", 0.3468, 0.3035, 0.6989], ["Al", 0.3565, 0.8513, 0.7848], ["O", 0.0625, 0.5057, 0.959], ["O", 0.7047, 0.8852, 0.8228], ["Al", 0.0819, 0.4338, 0.8817], ["O", 0.5072, 0.3248, 0.9296], ["O", 0.8531, 0.6629, 0.9601], ["O", 0.4673, 0.0831, 0.8442], ["O", 0.7024, 0.3628, 0.9622], ["O", 0.8478, 0.1602, 0.9616], ["O", 0.5385, 0.9235, 0.8772], ["Ga", 0.1175, 0.1741, 0.848], ["Al", 0.3928, 0.2525, 0.8994], ["Ga", 0.6736, 0.6723, 0.668], ["O", 0.0339, 0.8225, 0.7655], ["O", 0.0508, 0.9884, 0.6512], ["O", 0.935, 0.9615, 0.7327], ["O", 0.7256, 0.5332, 0.8492], ["O", 0.218, 0.2022, 0.9067], ["O", 0.5882, 0.3341, 0.8114], ["Al", 0.745, 0.6173, 0.8845], ["O", 0.1458, 0.2992, 0.6504], ["Al", 0.5323, 0.7361, 0.8293], ["O", 0.932, 0.7133, 0.8746], ["Ga", 0.8183, 0.9916, 0.9455], ["Ga", 0.997, 0.3227, 0.9447], ["Al", 0.1611, 0.6418, 0.6642], ["Ga", 0.3727, 0.743, 0.8887], ["Al", 0.3066, 0.0452, 0.8295], ["O", 0.1643, 0.8188, 0.9612], ["O", 0.9238, 0.8166, 0.8136], ["O", 0.6239, 0.7932, 0.651], ["O", 0.1708, 0.627, 0.7011], ["Al", 0.0054, 0.2856, 0.6717], ["O", 0.8444, 0.7106, 0.6528], ["O", 0.7369, 0.9899, 0.7128], ["Al", 0.4894, 0.821, 0.6647], ["O", 0.1663, 0.4411, 0.8034], ["O", 0.6273, 0.2953, 0.6539], ["O", 0.1356, 0.284, 0.959], ["Al", 0.6716, 0.4888, 0.9382], ["O", 0.9183, 0.3645, 0.7904], ["O", 0.3603, 0.6534, 0.9601], ["O", 0.6998, 0.125, 0.8063], ["O", 0.8199, 0.9872, 0.9075], ["Al", 0.0995, 0.8027, 0.8045], ["O", 0.4013, 0.085, 0.9028]]}, "structure_after_r2scan": {"lattice_angstrom": [[9.567, 5.524, 0.0], [-9.567, 5.524, 0.0], [0.0, 0.0, 45.832]], "sites_fractional": [["Ga", 0.9985, 0.4914, 0.6127], ["Ga", 0.1608, 0.8285, 0.6123], ["Ga", 0.0053, 0.001, 0.6131], ["Ga", 0.1647, 0.3293, 0.612], ["Ga", 0.3313, 0.666, 0.6095], ["Ga", 0.3315, 0.1685, 0.6136], ["Ga", 0.5014, 0.4993, 0.6121], ["Ga", 0.6642, 0.8314, 0.6108], ["Ga", 0.4999, 0.9994, 0.6102], ["Ga", 0.661, 0.3321, 0.6133], ["Ga", 0.8362, 0.6715, 0.613], ["Ga", 0.8337, 0.1676, 0.6118], ["N", 0.162, 0.6628, 0.5976], ["N", 0.3302, 0.998, 0.5998], ["N", 0.1676, 0.1656, 0.5973], ["N", 0.3341, 0.4993, 0.5989], ["N", 0.4994, 0.8328, 0.5967], ["N", 0.4986, 0.333, 0.5979], ["N", 0.6673, 0.6661, 0.598], ["N", 0.834, 0.9991, 0.5997], ["N", 0.6665, 0.1683, 0.5981], ["N", 0.8324, 0.4994, 0.6007], ["N", 0.9998, 0.8329, 0.5974], ["N", 0.9985, 0.3298, 0.597], ["Ga", 0.1653, 0.6662, 0.5554], ["Ga", 0.3322, 0.0, 0.5562], ["Ga", 0.1669, 0.1664, 0.5556], ["Ga", 0.3334, 0.4991, 0.5558], ["Ga", 0.5002, 0.8334, 0.5547], ["Ga", 0.4997, 0.333, 0.5557], ["Ga", 0.667, 0.6662, 0.5555], ["Ga", 0.8344, 0.0004, 0.5562], ["Ga", 0.6673, 0.1677, 0.5555], ["Ga", 0.8333, 0.5, 0.5567], ["Ga", 0.9999, 0.8335, 0.5555], ["Ga", 0.0001, 0.3331, 0.5552], ["N", 0.0, 0.5, 0.5415], ["N", 0.1667, 0.8333, 0.5415], ["N", 0.0, 0.0, 0.5415], ["N", 0.1667, 0.3333, 0.5415], ["N", 0.3333, 0.6667, 0.5415], ["N", 0.3333, 0.1667, 0.5415], ["N", 0.5, 0.5, 0.5415], ["N", 0.6667, 0.8333, 0.5415], ["N", 0.5, 0.0, 0.5415], ["N", 0.6667, 0.3333, 0.5415], ["N", 0.8333, 0.6667, 0.5415], ["N", 0.8333, 0.1667, 0.5415], ["Ga", 0.0, 0.5, 0.4988], ["Ga", 0.1667, 0.8333, 0.4988], ["Ga", 0.0, 0.0, 0.4988], ["Ga", 0.1667, 0.3333, 0.4988], ["Ga", 0.3333, 0.6667, 0.4988], ["Ga", 0.3333, 0.1667, 0.4988], ["Ga", 0.5, 0.5, 0.4988], ["Ga", 0.6667, 0.8333, 0.4988], ["Ga", 0.5, 0.0, 0.4988], ["Ga", 0.6667, 0.3333, 0.4988], ["Ga", 0.8333, 0.6667, 0.4988], ["Ga", 0.8333, 0.1667, 0.4988], ["N", 0.1667, 0.6667, 0.4849], ["N", 0.3333, 1.0, 0.4849], ["N", 0.1667, 0.1667, 0.4849], ["N", 0.3333, 0.5, 0.4849], ["N", 0.5, 0.8333, 0.4849], ["N", 0.5, 0.3333, 0.4849], ["N", 0.6667, 0.6667, 0.4849], ["N", 0.8333, 1.0, 0.4849], ["N", 0.6667, 0.1667, 0.4849], ["N", 0.8333, 0.5, 0.4849], ["N", 0.0, 0.8333, 0.4849], ["N", 1.0, 0.3333, 0.4849], ["Ga", 0.1667, 0.6667, 0.4422], ["Ga", 0.3333, 1.0, 0.4422], ["Ga", 0.1667, 0.1667, 0.4422], ["Ga", 0.3333, 0.5, 0.4422], ["Ga", 0.5, 0.8333, 0.4422], ["Ga", 0.5, 0.3333, 0.4422], ["Ga", 0.6667, 0.6667, 0.4422], ["Ga", 0.8333, 1.0, 0.4422], ["Ga", 0.6667, 0.1667, 0.4422], ["Ga", 0.8333, 0.5, 0.4422], ["Ga", 0.0, 0.8333, 0.4422], ["Ga", 1.0, 0.3333, 0.4422], ["N", 0.0, 0.5, 0.4282], ["N", 0.1667, 0.8333, 0.4282], ["N", 0.0, 0.0, 0.4282], ["N", 0.1667, 0.3333, 0.4282], ["N", 0.3333, 0.6667, 0.4282], ["N", 0.3333, 0.1667, 0.4282], ["N", 0.5, 0.5, 0.4282], ["N", 0.6667, 0.8333, 0.4282], ["N", 0.5, 0.0, 0.4282], ["N", 0.6667, 0.3333, 0.4282], ["N", 0.8333, 0.6667, 0.4282], ["N", 0.8333, 0.1667, 0.4282], ["Ga", 0.0, 0.5, 0.3855], ["Ga", 0.1667, 0.8333, 0.3855], ["Ga", 0.0, 0.0, 0.3855], ["Ga", 0.1667, 0.3333, 0.3855], ["Ga", 0.3333, 0.6667, 0.3855], ["Ga", 0.3333, 0.1667, 0.3855], ["Ga", 0.5, 0.5, 0.3855], ["Ga", 0.6667, 0.8333, 0.3855], ["Ga", 0.5, 0.0, 0.3855], ["Ga", 0.6667, 0.3333, 0.3855], ["Ga", 0.8333, 0.6667, 0.3855], ["Ga", 0.8333, 0.1667, 0.3855], ["N", 0.1667, 0.6667, 0.3715], ["N", 0.3333, 1.0, 0.3715], ["N", 0.1667, 0.1667, 0.3715], ["N", 0.3333, 0.5, 0.3715], ["N", 0.5, 0.8333, 0.3715], ["N", 0.5, 0.3333, 0.3715], ["N", 0.6667, 0.6667, 0.3715], ["N", 0.8333, 1.0, 0.3715], ["N", 0.6667, 0.1667, 0.3715], ["N", 0.8333, 0.5, 0.3715], ["N", 0.0, 0.8333, 0.3715], ["N", 1.0, 0.3333, 0.3715], ["H", 0.3333, 1.0, 0.3493], ["H", 0.1667, 0.1667, 0.3493], ["H", 0.3333, 0.5, 0.3493], ["H", 0.5, 0.8333, 0.3493], ["H", 0.6667, 0.6667, 0.3493], ["H", 0.6667, 0.1667, 0.3493], ["H", 0.8333, 0.5, 0.3493], ["H", 0.0, 0.8333, 0.3493], ["H", 1.0, 0.3333, 0.3493], ["Ga", 0.0084, 0.507, 0.9992], ["Ga", 0.1691, 0.8344, 0.0013], ["Ga", 0.0002, 0.0012, 0.0009], ["Ga", 0.166, 0.3317, 0.9996], ["Ga", 0.3388, 0.6667, 0.9992], ["Ga", 0.3285, 0.1593, 0.9981], ["Ga", 0.5019, 0.5004, 0.0004], ["Ga", 0.6652, 0.8317, 0.0019], ["Ga", 0.4962, 0.0051, 0.9976], ["Ga", 0.6721, 0.3401, 0.0009], ["Ga", 0.8342, 0.6674, 0.0001], ["Ga", 0.833, 0.1689, 0.0023], ["N", 0.1728, 0.6693, 0.0141], ["N", 0.3326, 0.0002, 0.0147], ["N", 0.1664, 0.1667, 0.0138], ["N", 0.3325, 0.4972, 0.0137], ["N", 0.5005, 0.8391, 0.0133], ["N", 0.4965, 0.3291, 0.0129], ["N", 0.6696, 0.6679, 0.0154], ["N", 0.834, 0.0008, 0.0143], ["N", 0.6651, 0.1677, 0.0135], ["N", 0.8417, 0.5052, 0.0143], ["N", 0.0011, 0.8357, 0.0139], ["N", 0.0019, 0.3369, 0.0138], ["Ga", 0.1676, 0.6668, 0.0565], ["Ga", 0.3337, 0.0005, 0.0566], ["Ga", 0.1674, 0.167, 0.0564], ["Ga", 0.3332, 0.4996, 0.0563], ["Ga", 0.4993, 0.8347, 0.0561], ["Ga", 0.4986, 0.3321, 0.0559], ["Ga", 0.6674, 0.6667, 0.0572], ["Ga", 0.8336, 0.9998, 0.057], ["Ga", 0.6653, 0.1661, 0.0563], ["Ga", 0.8351, 0.501, 0.0566], ["Ga", 0.9999, 0.8334, 0.0566], ["Ga", 0.001, 0.3347, 0.0565], ["N", 0.0, 0.5, 0.0706], ["N", 0.1667, 0.8333, 0.0706], ["N", 0.0, 0.0, 0.0706], ["N", 0.1667, 0.3333, 0.0706], ["N", 0.3333, 0.6667, 0.0706], ["N", 0.3333, 0.1667, 0.0706], ["N", 0.5, 0.5, 0.0706], ["N", 0.6667, 0.8333, 0.0706], ["N", 0.5, 0.0, 0.0706], ["N", 0.6667, 0.3333, 0.0706], ["N", 0.8333, 0.6667, 0.0706], ["N", 0.8333, 0.1667, 0.0706], ["Ga", 0.0, 0.5, 0.1133], ["Ga", 0.1667, 0.8333, 0.1133], ["Ga", 0.0, 0.0, 0.1133], ["Ga", 0.1667, 0.3333, 0.1133], ["Ga", 0.3333, 0.6667, 0.1133], ["Ga", 0.3333, 0.1667, 0.1133], ["Ga", 0.5, 0.5, 0.1133], ["Ga", 0.6667, 0.8333, 0.1133], ["Ga", 0.5, 0.0, 0.1133], ["Ga", 0.6667, 0.3333, 0.1133], ["Ga", 0.8333, 0.6667, 0.1133], ["Ga", 0.8333, 0.1667, 0.1133], ["N", 0.1667, 0.6667, 0.1273], ["N", 0.3333, 1.0, 0.1273], ["N", 0.1667, 0.1667, 0.1273], ["N", 0.3333, 0.5, 0.1273], ["N", 0.5, 0.8333, 0.1273], ["N", 0.5, 0.3333, 0.1273], ["N", 0.6667, 0.6667, 0.1273], ["N", 0.8333, 1.0, 0.1273], ["N", 0.6667, 0.1667, 0.1273], ["N", 0.8333, 0.5, 0.1273], ["N", 0.0, 0.8333, 0.1273], ["N", 1.0, 0.3333, 0.1273], ["Ga", 0.1667, 0.6667, 0.17], ["Ga", 0.3333, 1.0, 0.17], ["Ga", 0.1667, 0.1667, 0.17], ["Ga", 0.3333, 0.5, 0.17], ["Ga", 0.5, 0.8333, 0.17], ["Ga", 0.5, 0.3333, 0.17], ["Ga", 0.6667, 0.6667, 0.17], ["Ga", 0.8333, 1.0, 0.17], ["Ga", 0.6667, 0.1667, 0.17], ["Ga", 0.8333, 0.5, 0.17], ["Ga", 0.0, 0.8333, 0.17], ["Ga", 1.0, 0.3333, 0.17], ["N", 0.0, 0.5, 0.184], ["N", 0.1667, 0.8333, 0.184], ["N", 0.0, 0.0, 0.184], ["N", 0.1667, 0.3333, 0.184], ["N", 0.3333, 0.6667, 0.184], ["N", 0.3333, 0.1667, 0.184], ["N", 0.5, 0.5, 0.184], ["N", 0.6667, 0.8333, 0.184], ["N", 0.5, 0.0, 0.184], ["N", 0.6667, 0.3333, 0.184], ["N", 0.8333, 0.6667, 0.184], ["N", 0.8333, 0.1667, 0.184], ["Ga", 0.0, 0.5, 0.2267], ["Ga", 0.1667, 0.8333, 0.2267], ["Ga", 0.0, 0.0, 0.2267], ["Ga", 0.1667, 0.3333, 0.2267], ["Ga", 0.3333, 0.6667, 0.2267], ["Ga", 0.3333, 0.1667, 0.2267], ["Ga", 0.5, 0.5, 0.2267], ["Ga", 0.6667, 0.8333, 0.2267], ["Ga", 0.5, 0.0, 0.2267], ["Ga", 0.6667, 0.3333, 0.2267], ["Ga", 0.8333, 0.6667, 0.2267], ["Ga", 0.8333, 0.1667, 0.2267], ["N", 0.1667, 0.6667, 0.2406], ["N", 0.3333, 1.0, 0.2406], ["N", 0.1667, 0.1667, 0.2406], ["N", 0.3333, 0.5, 0.2406], ["N", 0.5, 0.8333, 0.2406], ["N", 0.5, 0.3333, 0.2406], ["N", 0.6667, 0.6667, 0.2406], ["N", 0.8333, 1.0, 0.2406], ["N", 0.6667, 0.1667, 0.2406], ["N", 0.8333, 0.5, 0.2406], ["N", 0.0, 0.8333, 0.2406], ["N", 1.0, 0.3333, 0.2406], ["H", 0.3333, 1.0, 0.2629], ["H", 0.1667, 0.1667, 0.2629], ["H", 0.3333, 0.5, 0.2629], ["H", 0.5, 0.8333, 0.2629], ["H", 0.6667, 0.6667, 0.2629], ["H", 0.6667, 0.1667, 0.2629], ["H", 0.8333, 0.5, 0.2629], ["H", 0.0, 0.8333, 0.2629], ["H", 1.0, 0.3333, 0.2629], ["Ga", 0.6608, 0.1621, 0.6669], ["O", 0.7653, 0.4891, 0.9061], ["Al", 0.5438, 0.448, 0.8389], ["O", 0.3551, 0.5637, 0.7276], ["Ga", 0.6567, 0.8777, 0.8901], ["Al", 0.5518, 0.9791, 0.725], ["O", 0.6351, 0.0465, 0.7585], ["O", 0.0344, 0.4809, 0.6524], ["O", 0.711, 0.8432, 0.7667], ["O", 0.5362, 0.5049, 0.6526], ["O", 0.5022, 0.7363, 0.9096], ["O", 0.1137, 0.9203, 0.9138], ["O", 0.1497, 0.9892, 0.6992], ["Ga", 0.8378, 0.7798, 0.7776], ["O", 0.444, 0.3885, 0.759], ["O", 0.9423, 0.7531, 0.7067], ["Al", 0.5435, 0.1039, 0.8799], ["O", 0.4752, 0.5596, 0.8242], ["O", 0.9981, 0.0088, 0.8649], ["Al", 0.0013, 0.2838, 0.7951], ["O", 0.1604, 0.9025, 0.8437], ["Al", 0.1554, 0.1531, 0.9413], ["O", 0.0398, 0.184, 0.6958], ["Al", 0.9144, 0.1366, 0.7239], ["O", 0.964, 0.6249, 0.8126], ["Al", 0.2196, 0.6531, 0.9383], ["O", 0.7441, 0.6014, 0.7591], ["O", 0.602, 0.1524, 0.705], ["Ga", 0.9995, 0.8187, 0.944], ["O", 0.2951, 0.8169, 0.9184], ["O", 0.9863, 0.9937, 0.9576], ["O", 0.6667, 0.1936, 0.9109], ["Ga", 0.6052, 0.4179, 0.7732], ["O", 0.951, 0.4815, 0.8659], ["O", 0.696, 0.2578, 0.8612], ["O", 0.2615, 0.1951, 0.8321], ["O", 0.1574, 0.3706, 0.8607], ["O", 0.9468, 0.3335, 0.9071], ["O", 0.5423, 0.5406, 0.9625], ["O", 0.4639, 0.8269, 0.7018], ["O", 0.9273, 0.3135, 0.7064], ["O", 0.6884, 0.7059, 0.7079], ["O", 0.3739, 0.8567, 0.7461], ["Al", 0.762, 0.2254, 0.7722], ["Al", 0.2957, 0.9686, 0.9332], ["O", 0.6687, 0.8388, 0.9615], ["O", 0.6123, 0.4314, 0.7039], ["Al", 0.0644, 0.5535, 0.7912], ["O", 0.4618, 0.3751, 0.8708], ["O", 0.8321, 0.1941, 0.6524], ["Al", 0.5486, 0.6774, 0.9406], ["O", 0.2678, 0.1073, 0.9595], ["Ga", 0.0108, 0.4925, 0.7222], ["Al", 0.0663, 0.8985, 0.8753], ["Al", 0.4849, 0.345, 0.6735], ["O", 0.205, 0.5733, 0.9037], ["Al", 0.6522, 0.9582, 0.7898], ["Ga", 0.5671, 0.2145, 0.9393], ["O", 0.4651, 0.0417, 0.9589], ["Al", 0.778, 0.6054, 0.7195], ["O", 0.5311, 0.9926, 0.6502], ["Al", 0.8992, 0.5907, 0.8478], ["O", 0.4746, 0.8339, 0.7992], ["O", 0.8453, 0.4877, 0.7173], ["O", 0.9751, 0.1541, 0.8196], ["O", 0.1224, 0.5692, 0.7532], ["Al", 0.3882, 0.4304, 0.7282], ["Al", 0.6826, 0.3283, 0.7184], ["Ga", 0.2835, 0.4963, 0.8336], ["Al", 0.7973, 0.3555, 0.8919], ["O", 0.1203, 0.7806, 0.6523], ["O", 0.2871, 0.9842, 0.7942], ["Al", 0.6191, 0.2185, 0.8271], ["O", 0.9142, 0.1968, 0.7606], ["O", 0.1946, 0.7299, 0.7976], ["Al", 0.3007, 0.6865, 0.7287], ["Al", 0.7434, 0.865, 0.7282], ["O", 0.6708, 0.6459, 0.9183], ["Al", 0.0417, 0.9048, 0.7297], ["O", 0.6687, 0.3043, 0.7562], ["O", 0.3424, 0.2015, 0.6528], ["O", 0.7129, 0.7754, 0.8673], ["O", 0.3628, 0.6791, 0.8508], ["O", 0.3277, 0.7013, 0.6494], ["Ga", 0.8473, 0.9065, 0.8399], ["Al", 0.0225, 0.8479, 0.6728], ["Ga", 0.1789, 0.1587, 0.6783], ["O", 0.3427, 0.3159, 0.6984], ["Al", 0.3456, 0.8662, 0.7837], ["O", 0.0621, 0.5117, 0.9592], ["O", 0.6906, 0.8916, 0.8226], ["Al", 0.0752, 0.4448, 0.8818], ["O", 0.5023, 0.3356, 0.9291], ["O", 0.8491, 0.6689, 0.9597], ["O", 0.4588, 0.0986, 0.8441], ["O", 0.6967, 0.3708, 0.9619], ["O", 0.8462, 0.1677, 0.9617], ["O", 0.5323, 0.9353, 0.8766], ["Ga", 0.1072, 0.1852, 0.8474], ["Al", 0.3869, 0.2627, 0.8993], ["Ga", 0.6711, 0.6771, 0.6681], ["O", 0.0262, 0.8355, 0.7654], ["O", 0.0439, 0.9954, 0.6515], ["O", 0.9272, 0.9726, 0.7322], ["O", 0.7201, 0.5482, 0.85], ["O", 0.2126, 0.2093, 0.9069], ["O", 0.5833, 0.351, 0.8114], ["Al", 0.7456, 0.6359, 0.8849], ["O", 0.1394, 0.3015, 0.6505], ["Al", 0.5156, 0.7468, 0.8275], ["O", 0.9318, 0.7251, 0.8751], ["Ga", 0.8145, 0.9984, 0.9454], ["Ga", 0.9947, 0.3293, 0.9443], ["Al", 0.1592, 0.6499, 0.6644], ["Ga", 0.368, 0.7541, 0.8883], ["Al", 0.2994, 0.0614, 0.8284], ["O", 0.1595, 0.8232, 0.961], ["O", 0.9169, 0.8327, 0.8135], ["O", 0.6205, 0.7977, 0.651], ["O", 0.1644, 0.6366, 0.7013], ["Al", 0.0019, 0.2965, 0.6719], ["O", 0.8418, 0.7167, 0.6526], ["O", 0.7308, 0.003, 0.7123], ["Al", 0.488, 0.8276, 0.6653], ["O", 0.1546, 0.4515, 0.8041], ["O", 0.6236, 0.2999, 0.6535], ["O", 0.1321, 0.2883, 0.959], ["Al", 0.6671, 0.4991, 0.9378], ["O", 0.9074, 0.3776, 0.7903], ["O", 0.3591, 0.661, 0.9596], ["O", 0.6888, 0.1363, 0.8061], ["O", 0.8136, 0.0056, 0.9075], ["Al", 0.0901, 0.8161, 0.8046], ["O", 0.3966, 0.0955, 0.903]]}, "definitions": "The barrier for holes is the channel's valence edge less the insulator's, and that for electrons is the insulator's conduction edge less the channel's. By our own rule, the glass's valence edge passes over one filled level for every 20 anions, which in oxides usually puts it 0.2 to 0.7 eV under the highest, and with nitrogen can put it further. Its conduction edge passes over up to as many empty levels that are spread over fewer than ten atoms.", "run_times": ["r²SCAN and HSE06 on the channel's crystal (4 atoms): 11 s on 16 vCPUs (Intel Xeon).", "melt, quench and vibrations of the glass with PET-MAD, 6 runs (125 atoms): 1,809 to 3,033 s each on 4 vCPUs (AMD EPYC, Intel Xeon).", "r²SCAN relaxation of the glass in the DFT code, 6 runs (125 atoms): 130 to 569 s each on 16 vCPUs (AMD EPYC).", "levels of the glass in the DFT code, once with HSE06 and twice with dielectric-dependent PBE0, 6 runs (125 atoms): 205 to 572 s each on 16 vCPUs (AMD EPYC, Intel Xeon).", "melt and quench of the insulator on the channel with PET-MAD, 10 runs (302 atoms): 811 to 1,834 s each on 16 vCPUs (AMD EPYC, Intel Xeon).", "r²SCAN relaxation of the stack in the DFT code, 10 runs (392 atoms): 321 to 661 s each on 16 vCPUs (AMD EPYC, Intel Xeon)."]}